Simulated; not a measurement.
{"formula": "TlAg2OsCl8", "space_group": "P-1", "property": "band gap", "method": {"name": "HSE06, without phonons or spin–orbit coupling", "program": "dft", "known_error": "In our one test on a magnet of a 4d or 5d metal HSE06's gap was about 2 eV wider than the measured one, and in 44 magnetic insulators of 3d metals it missed by 0.7 eV on average."}, "notes": ["Whether the gap is direct is judged in the zone of the magnetic cell, which is twice as large as the crystal's primitive cell and folds its bands.", "Spin–orbit coupling, which is left out, may narrow or close this gap.", "In our tests on 202 insulators with thallium, it took 0.15 eV off the gap in the median, and up to 1.0.", "HSE06 with spin–orbit coupling isn't set up here for magnets.", "The remaining notes are on the crystal's structure and ground state.", "The magnetic orders were compared without spin–orbit coupling, which is strong on Os, and can change which is lowest.", "r²SCAN+rVV10 can choose the wrong magnetic order, or give one to a crystal that really has none."], "caution": "The crystal's structure or ground state is in some doubt; see the notes after the results.", "structure": {"cell": {"a": 6.338, "b": 6.204, "c": 8.432, "alpha": 118.2, "beta": 90.23, "gamma": 95.45}, "sites": [["Tl", "1a", 0, 0, 0], ["Ag", "2i", 0.4764, 0.7482, 0.2188], ["Os", "1b", 0, 0, 0.5], ["Cl", "2i", -0.0085, 0.6717, 0.2107], ["Cl", "2i", 0.1688, 0.7793, 0.6082], ["Cl", "2i", 0.3246, 0.1596, 0.4524], ["Cl", "2i", 0.4708, 0.2906, 0.0929]], "relaxed_in": "r²SCAN+rVV10", "starting_structure": "a calculated one from the Alexandria database"}, "values": {"band_gap_eV": 0.43, "gap_type": "direct", "least_direct_gap_eV": 0.43, "band_gap_with_spin_orbit_eV": null}, "ground_state": {"method": "r²SCAN+rVV10", "program": "dft", "energy_above_hull_meV_per_atom": 49, "band_gap_eV": 0.07, "band_gap_with_spin_orbit_eV": 0.0, "magnetic_order": "antiferromagnetic"}, "notes_on_the_results": {"notes": ["The remaining notes are on the crystal's structure and ground state.", "The crystal's relaxation moved far from the starting structure."]}, "run_times": {"this_property": ["HSE06 single point with band energies, 3 runs (24 atoms, 18 k-points, spin-polarised): from 90 s (bands at 6 k-points) to 2.2 min (bands at 7 k-points) on 32 vCPUs (Intel Xeon), summing to 5.5 min.", "PBEsol+U single point, 6 runs (24 atoms, 6 k-points, spin-polarised): 18 to 32 s each on 4 vCPUs (Intel Xeon), summing to 2.5 min.", "PBEsol+U search for the lowest filling of the orbitals (24 atoms, 6 k-points, spin-polarised, light settings): 3.5 min on 4 vCPUs (Intel Xeon).", "Together these used 3.3 vCPU-hours."]}}